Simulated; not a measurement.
{"step": "Ru(EtCp)(dmpd)* → Ru(cyclo[C(CHCH3)CHCHCHCH])(dmpd)* + H*", "covered_by": "(EtCp)*, 2 in the cell, or 1.3 a nm²", "abbreviations": {"dmpd": "2,4-dimethylpentadienyl, C7H11", "EtCp": "ethylcyclopentadienyl, C7H9"}, "face": "Ru(0001)", "about": "Part of a network of reactions for the thermal atomic layer deposition of Ru on itself. The slab was cut from the crystal at rev-vdW-DF2's lattice (a = 2.711, c = 4.276 Å), and is 6.4 Å thick, with its lowest 50% of atoms held. In rev-vdW-DF2's tests of this slab with Cl, CO and an adatom, a finer k-mesh than the energies' moved an energy of adsorption by up to 0.01 eV (0.5%), a wider cell (where the site was the same) by 0.01 eV (0.6%), and more held layers by 0.07 eV (3.3%), where the percentages are of those energies' mean size.", "method": "Plane-wave PAW DFT in our DFT code. rev-vdW-DF2 made the structures and vibrations, from starts that learned potentials proposed, and r²SCAN+rVV10, optB88-vdW and RPBE are single points on those structures. optB88-vdW is close kin to rev-vdW-DF2, so their agreement shows little. RPBE has no dispersion, so it binds large fragments too weakly, to the slab and to each other. A star marks what is adsorbed. Energies are electronic, with no zero-point energy unless they say so. PET-MAD ran with D3 dispersion. The slab is Ru100, with its lowest 50 atoms held, in a cell of 1.59 nm² by 27.5 Å, with a dipole correction. Its k-mesh is 2×2 shifted for structures and 3×3 shifted for energies, which are extrapolated from a Gaussian smearing of 0.2 eV. Each energy had a search for lower electronic states. rev-vdW-DF2's also tested for a magnet, and the other methods have spin only where it found one. In a bond or a structure the slab's atoms are marked (s) and the layer's (l), and z is from the slab's highest atom under the layer alone. Atoms count as bonded within 1.22 times the sum of their covalent radii plus 0.1 Å, and hollows of different stacking aren't told apart. Wavenumbers are with the slab held still, so by the reduced mass the stretch of a bond to one of its atoms is too low, by up to about half where that atom is much the lighter. The layer is held still too, so the stretch of a heavy atom's bond to one of its light atoms can be several times too low. The layer's copies are spectators, and whatever the equation names is added to them. Every structure has that same count, which stay whole on the slab but are arranged anew, and its energy is taken against the layer alone, as its own search arranged it, which needn't be the lowest way. What is added can squeeze the spectators into the rest of a small cell, which can cost more than on a wide face at this coverage. Only a metal atom that is added, bare or in a complex, may bond to spectators, and not if one of its ligands is their like. Any other bond to one counts as another species, and so as another step. Whether such a layer would form, or last at a process's temperature, isn't tested here. Each reactant and product is at its lowest found, in a cell of its own with the whole layer. But Ru(EtCp)(dmpd)* was sought by landing the free molecule, so a lower form may lie behind a barrier. A path may pass through such a form, and the values still count from the given one.", "the_layer_alone_in_rev-vdW-DF2": {"copies_by_their_bonds": {"C to 1 Ru (×5)": 2}}, "search": "The learned potential PET-MAD began 18 scans and 40 guesses with the bonds half made, tried tops in 64 further arrangements of the spectators, and refined the lowest. DFT tried 3 of its lowest paths, and a lower one may exist. Moves between sites, of the spectators too, are taken to be faster than the step.", "known_errors": ["Against 15 barriers of small molecules on Ru, Rh, Ir and NiAl, derived from measurements (three are those of functionals that match molecular beams, one of them RPBE), the mean absolute error was 0.41 eV (46% of the mean size) in rev-vdW-DF2, 0.50 (55%) in r²SCAN+rVV10, 0.35 (39%) in optB88-vdW and 0.16 (18%) in RPBE. On average rev-vdW-DF2 put the 7 from the gas 0.56 eV (77%) too low, the 5 splittings on the surface 0.29 eV (31%) too low and the 3 recombinations 0.28 eV (22%) too high. In rev-vdW-DF2, 29 differences between them of over 0.2 eV (0.87 on average) were 58% off, and 86% had the right sign. So rev-vdW-DF2 missed our pass mark (0.2 eV and 25%, with differences under 50% off and 85% right in sign). RPBE met it. Trends between faces are barely tested. No measured case had a halogen, a precursor or a large ligand, or was on Mo or a silicide.", "In all 26 whole reactions that were checked against tabulated enthalpies (of metal halides, carbonyls and RuO₄), all four methods put the way from the gaseous precursor to the film too far uphill, by a mean 1.6 to 1.9 eV a molecule (47% to 57% of the mean size). Their spread doesn't show this error, and how it's shared among the steps is unknown.", "That check is of clean faces. Among spectators only two values were checked, water's binding among O on Ru and CO's barrier to burning among O on Rh (with 0.44 of a layer, against the measured 0.5), and the mean absolute error was 0.18 eV (20% of the mean size) in rev-vdW-DF2, 0.33 (37%) in r²SCAN+rVV10, 0.18 (21%) in optB88-vdW and 0.27 (30%) in RPBE. These are too few for a pass.", "A lower arrangement may exist. A fragment that is no step's reactant has seldom had such a start.", "Of 161 random states and tops on covered faces, a search twice as long from another seed found one lower by over 0.1 eV for 29 (18%), by 1.12 eV at most, and only a higher one for 25. It found one for 1 of the 2 that had none.", "In 14 random cases with no spin in the narrower cells, VASP's r²SCAN+rVV10 gave the saddles' heights over their two ends within 0.008 eV of this program's on average (1.0% of their mean size), and 0.04 eV at worst."], "outcome": "The top is a saddle that was converged on DFT's forces, with a negative curvature along its mode. DFT relaxations from its two sides gave the structures before and after it. Those could stop at 0.05 eV/Å, so either may be a shelf and no true minimum.", "top_above_the_reactants_eV": {"covered": {"rev-vdW-DF2": 0.46, "r²SCAN+rVV10": 0.45, "optB88-vdW": 0.57, "RPBE": 0.77, "range": "0.32 eV, 57% of their mean size (0.12 eV without RPBE)"}, "clean": {"rev-vdW-DF2": 0.31, "r²SCAN+rVV10": 0.33, "optB88-vdW": 0.43, "RPBE": 0.55}}, "top_above_the_free_molecule_eV": {"covered": {"rev-vdW-DF2": -0.74, "r²SCAN+rVV10": -1.07, "optB88-vdW": -0.73, "RPBE": 1.77, "range": "2.84 eV, 264% of their mean size (0.34 eV without RPBE)", "signs": "differ, but only by RPBE's"}, "clean": {"rev-vdW-DF2": -1.19, "r²SCAN+rVV10": -1.6, "optB88-vdW": -1.06, "RPBE": 1.18}}, "rise_of_the_top_from_the_clean_face_eV": {"rev-vdW-DF2": 0.45, "r²SCAN+rVV10": 0.53, "optB88-vdW": 0.33, "RPBE": 0.6, "range": "0.27 eV, 57% of their mean size (0.20 eV without RPBE)", "signs": "agree"}, "rates": {"about": "By transition-state theory, at kT/h over the highest in free energy of the top and the two sides, with no tunnelling, diffusion or count of equivalent paths. Where two fragments meet, a constant is per site, and is to be multiplied by both coverages. The adsorbate's atoms vibrate harmonically on a rigid slab, with imaginary modes and those under 50 cm⁻¹ raised to that, which understates the entropy of what is loosely bound. They leave out the layer's own vibrations and the entropy of its arrangements. The products apart have no energy here, so no rise to them is counted.", "°C": [200, 300, 400], "forward": {"rev-vdW-DF2_zero_point_change_to_the_top_eV": -0.16, "rev-vdW-DF2_prefactor_over_the_top_at_300_°C_per_s": "6.5e+12", "log10_rate_constant_per_s": {"rev-vdW-DF2": [9.5, 10.2, 10.7], "r²SCAN+rVV10": [9.6, 10.2, 10.7], "optB88-vdW": [8.4, 9.2, 9.8], "RPBE": [6.2, 7.5, 8.3], "range": [3.4, 2.7, 2.4], "range_without_RPBE": [1.2, 1.0, 0.9]}}, "from_the_gas": {"about": "Of an ideal gas that is trapped at every collision, and then either leaves or takes this step, on 15 sites a nm². It assumes a free way to where the path begins, which may be a ready hole in the layer, so the real chance may be orders of magnitude lower.", "collisions_per_site_and_s_at_10_Pa": [4700.0, 4300.0, 4000.0], "log10_chance_per_collision_if_the_way_in_is_free": {"rev-vdW-DF2": [0.0, 0.0, 0.0], "r²SCAN+rVV10": [0.0, 0.0, 0.0], "optB88-vdW": [0.0, 0.0, 0.0], "RPBE": [-22.4, -19.3, -17.0], "range": [22.4, 19.3, 17.0], "range_without_RPBE": [0.0, 0.0, 0.0]}}}, "in_rev-vdW-DF2": {"apart": {"Ru(EtCp)(dmpd)*": "C to 1 Ru (×2); C to 2 Ru", "H*": "H to 3 Ru"}, "along_the_path": {"before": {"eV_against_the_top_on_the_structures_mesh": -0.45, "parting_C24–H26_Å": 1.12, "bonded": "C to 1 Ru (×2); C to 2 Ru"}, "top": {"eV_against_the_top_on_the_structures_mesh": 0.0, "parting_C24–H26_Å": 1.42, "bonded": "C to 1 Ru (×4); H to 1 Ru"}, "after": {"eV_against_the_top_on_the_structures_mesh": -0.69, "parting_C24–H26_Å": 2.38, "bonded": "C to 1 Ru (×5); H to 3 Ru"}}, "at_the_top": {"bonds_to_the_slab_Å": {"C24–Ru(s)": [2.36], "H26–Ru(s)": [1.69], "C28–Ru(s)": [2.27], "C32–Ru(s)": [2.53], "C34–Ru(s)": [2.33]}, "own_bonds_Å": {"Ru1–C2": 2.13, "Ru1–C5": 2.17, "C2–C5": 1.44, "C5–C6": 1.51, "Ru1–C10": 2.2, "C5–C10": 1.43, "Ru1–C12": 2.14, "C10–C12": 1.44, "Ru1–C13": 2.14, "C12–C13": 1.44, "C12–C16": 1.51, "C20–C24": 1.52, "Ru1–C27": 2.4, "C24–C27": 1.47, "Ru1–C28": 2.33, "C27–C28": 1.47, "Ru1–C30": 2.2, "C28–C30": 1.47, "Ru1–C32": 2.18, "C30–C32": 1.46, "Ru1–C34": 2.25, "C27–C34": 1.47, "C32–C34": 1.47}, "bader_charge_e": -0.2, "bader_charges_e": {"Ru1": 0.68, "C2": -0.11, "C5": -0.07, "C6": 0.03, "C10": -0.1, "C12": -0.07, "C13": -0.1, "C16": 0.04, "C20": 0.02, "C24": -0.06, "C27": -0.1, "C28": -0.19, "C30": -0.18, "C32": -0.19, "C34": -0.22}, "work_function_eV": {"the_layer_alone": 4.08, "with_it": 3.46}, "wavenumbers_cm-1": "784i 32 36 47 64 69 82 89 136 143 148 169 178 204 213 226 233 250 275 300 330 354 376 402 412 418 425 435 449 462 504 526 541 581 593 608 687 693 716 747 774 787 809 847 849 850 906 918 937 947 954 963 966 979 995 1001 1012 1017 1018 1029 1045 1108 1139 1173 1183 1237 1265 1274 1279 1322 1339 1346 1354 1358 1365 1373 1414 1417 1422 1429 1430 1443 1448 1469 1475 1816 2888 2925 2929 2945 2960 2982 2983 2987 2999 3000 3006 3014 3035 3073 3087 3100 3104 3110 3120", "to_the_nearest_spectators_Å": ["H31–H(l) 2.20", "H4–H(l) 2.28"], "structure_Å": "Ru1 0.00 0.00 4.09; C2 -0.75 -1.41 5.50; H3 0.02 -1.88 6.11; H4 -1.50 -2.13 5.13; C5 -1.29 -0.11 5.83; C6 -2.78 0.11 5.86; H7 -3.18 -0.16 6.85; H8 -3.29 -0.54 5.13; H9 -3.05 1.16 5.66; C10 -0.42 1.01 5.99; H11 -0.92 1.98 6.12; C12 0.98 1.05 5.68; C13 1.70 -0.15 5.38; H14 1.66 -1.02 6.04; H15 2.69 -0.01 4.93; C16 1.63 2.41 5.51; H17 2.10 2.72 6.46; H18 0.90 3.18 5.22; H19 2.42 2.37 4.75; C20 -2.35 2.78 3.07; H21 -1.69 3.48 2.52; H22 -3.33 3.28 3.14; H23 -1.95 2.64 4.09; C24 -2.48 1.45 2.35; H25 -3.20 0.78 2.84; H26 -3.47 1.82 1.40; C27 -1.21 0.73 2.14; C28 0.13 1.31 2.16; H29 0.36 2.34 2.44; C30 1.11 0.22 2.20; H31 2.18 0.35 2.34; C32 0.40 -1.05 2.22; H33 0.82 -2.05 2.34; C34 -1.04 -0.73 2.23; H35 -1.84 -1.43 2.46; Ru(s) -2.61 1.47 -0.01; Ru(s) 0.13 1.50 -0.10; Ru(s) 1.44 -0.89 -0.08; Ru(s) -1.26 -0.92 -0.09; H(l) 4.37 0.34 2.55; H(l) -0.69 -4.26 5.09"}}, "notes": ["In RPBE the reactant lies above the free molecule at this structure, so barriers and rates from that state mean little there."], "doubts": ["The barrier to getting through the layer from the gas has no estimate here, and may be what limits this step."], "run_times": ["a search for a fragment's layers with the learned potential PET-MAD (244 atoms): 4,527 s on 16 vCPUs (AMD EPYC).", "anneals by molecular dynamics, and relaxations with a learned potential, and not DFT (132 atoms): 118 s on one shared H100.", "relaxations with a learned potential, and not DFT (132 atoms): 2 s on one shared H100.", "rev-vdW-DF2 relaxation of a slab in our DFT code, 4 runs (132 atoms): 571 to 856 s each on 16 vCPUs (AMD EPYC).", "rev-vdW-DF2 single point on a slab in our DFT code, with a search for lower electronic states, 2 runs (132 atoms): 63 to 783 s each on 16 vCPUs (AMD EPYC).", "a search for a fragment's poses with the learned potential PET-MAD (135 atoms): 786 s on 16 vCPUs (AMD EPYC).", "a search for a step's saddles with the learned potential PET-MAD, 2 runs (135 to 167 atoms): 1,796 to 2,133 s each on 16 vCPUs (AMD EPYC, Intel Xeon).", "a search for a fragment's poses among spectators with the learned potential PET-MAD (167 atoms): 872 s on 16 vCPUs (Intel Xeon).", "rev-vdW-DF2 search for a saddle and its ends in our DFT code, with the learned potential PET-MAD choosing the steps (167 atoms): 3,353 s on 16 vCPUs (AMD EPYC).", "r²SCAN+rVV10 single point on a slab in our DFT code, with a search for lower electronic states, 2 runs (132 to 167 atoms): 408 to 527 s each on 16 vCPUs (AMD EPYC).", "optB88-vdW single point on a slab in our DFT code, with a search for lower electronic states, 2 runs (132 to 167 atoms): 120 to 179 s each on 16 vCPUs (AMD EPYC, Intel Xeon).", "RPBE single point on a slab in our DFT code, with a search for lower electronic states, 2 runs (132 to 167 atoms): 112 to 133 s each on 16 vCPUs (AMD EPYC).", "a run of our DFT code that needed more memory (167 atoms): 1,076 s on 16 vCPUs (Intel Xeon).", "rev-vdW-DF2 single point on a slab in our DFT code, with a search for lower electronic states (167 atoms): 907 s on 32 vCPUs (Intel Xeon).", "rev-vdW-DF2 force constants of an adsorbate by finite differences in our DFT code, 6 runs (167 atoms): 1,639 to 2,765 s each on 16 vCPUs (AMD EPYC, Intel Xeon)."]}